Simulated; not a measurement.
{"molecule": "MoO3", "what": "The cross section and rate for the ionisation of molybdenum trioxide by electrons, with its polarisability, in the gas", "formula": "MoO3", "about": "Each species is calculated as one molecule in vacuum, in its lowest form found. Molecules are chosen to fill series, and some have never been made.", "series": ["The ions of MO3, in the gas", "The ions of MoOₙ, in the gas", "The ions of MoO₃₋ₙSₙ, in the gas"], "method": {"structure": "The lowest form found of the neutral, a singlet, from starts that the learned potential OrbMol-v2 proposed. It was relaxed in ωB97X-D3(BJ), in PySCF.", "cross_section": "The binary-encounter-Bethe (BEB) model of Kim and Rudd (Phys. Rev. A 50, 3954), a formula with no fitted constant, on the binding and kinetic energies of Hartree–Fock orbitals from PySCF 2.15.1. Those are in def2-TZVP. The level with the largest share (51%) of the orbital that ωB97X-D3(BJ)'s ion lacks is moved to ωB97M-V's vertical ionisation energy, as is any that lies above that, and the others keep Hartree–Fock's energies, which are often too deep. The rates depend strongly on those levels, so they're rougher than the peak. It's the total over all the ions that a collision gives, but leaves out excitation followed by autoionisation. Orbitals of like energies are listed together. Atoms beyond Ne have that basis uncontracted, and SBKJC core potentials, after Huo and Kim (Chem. Phys. Lett. 319, 576). Ionisation from those cores is left out.", "on_G₀W₀'s_levels": "The same sum, on ωB97X-D3(BJ)'s orbitals in that basis, with their binding energies from PySCF's G₀W₀ (density-fitted, by analytic continuation), and with no level moved. Each estimates a band of the photoelectron spectrum, without spin–orbit coupling, though beyond about 20 eV a real band often breaks up into satellites. Levels that DFT puts deeper than 40 eV only keep DFT's energies, and are marked so. A level's make-up is Löwdin's, in the free atoms' orbitals.", "dipole_and_polarisability": "ωB97M-V without its VV10 term, in PySCF, with all electrons in x2c-TZVPPall and diffuse functions. The polarisability is the electronic part alone, from the dipole in small static fields."}, "checks_against_measurements": ["On 1 measured peak cross section of a transition metal's compound, BEB on Hartree–Fock's levels is off by 0.30 Å² (2.0%), but that is too few to judge. BEB on G₀W₀'s levels is off by 9.7%.", "The rates, and the cross sections away from the peak, aren't checked.", "On 23 measured first photoelectron bands of transition metals' compounds (mostly closed shells), G₀W₀ is off by a mean of 0.25 eV (2.6%) and at most 0.7 eV, which passes the limit of 5% that was set beforehand. Their deeper levels aren't checked.", "On 16 measured polarisabilities (of hydrides, halides, three metallocenes and OsO4), ωB97M-V is off by a mean of 0.31 Å³ (3.6%), which passes the limit of 6% that was set beforehand, as do its trends. It had no case like this one, so this counts as unchecked."], "doubts": ["Some of these results are doubtful; see the notes after them."], "vertical_ionisation_energy_eV": {"ωB97M-V": 11.51, "PBE0-D3(BJ)": 11.37, "r²SCAN-D4": 11.27, "B2GP-PLYP-D3(BJ)": 12.0, "CCSD(T)": 11.51}, "Hartree–Fock_orbitals_[binding_eV,kinetic_eV,electrons]": [[13.1, 58.7, 2], [13.2, 61.9, 4, "moved to the ionisation energy"], [13.4, 63.7, 2], [16.0, 57.2, 6], [17.4, 57.8, 4], [33.9, 83.2, 4], [34.7, 80.6, 2], [56.0, 50.1, 6], [87.1, 33.0, 2], [560.6, 794.6, 6]], "BEB_cross_section_Å²": {"12 eV": 0.0584, "15 eV": 0.6, "20 eV": 2.09, "30 eV": 4.56, "50 eV": 6.89, "70 eV": 7.74, "100 eV": 7.99, "200 eV": 6.96, "500 eV": 4.4, "1000 eV": 2.75}, "its_peak": {"eV": 96, "Å²": 8.0}, "BEB_rate_coefficient_for_Maxwellian_electrons_m³_per_s": {"kT = 2 eV": {"value": 8.4e-17, "with_the_methods'_highest_and_lowest_ionisation_energies": [6.9e-17, 9.3e-17]}, "kT = 3 eV": {"value": 9e-16, "with_the_methods'_highest_and_lowest_ionisation_energies": [7.9e-16, 9.6e-16]}, "kT = 5 eV": {"value": 7.3e-15, "with_the_methods'_highest_and_lowest_ionisation_energies": [6.8e-15, 7.6e-15]}, "kT = 10 eV": {"value": 4.4e-14, "with_the_methods'_highest_and_lowest_ionisation_energies": [4.3e-14, 4.5e-14]}}, "on_G₀W₀'s_levels": {"G₀W₀_levels_[binding_eV,kinetic_eV,electrons,make-up]": [[11.6, 65.5, 6, "98% O 2p"], [12.0, 63.7, 2, "95% O 2p"], [14.2, 58.2, 6, "61% O 2p, 34% Mo 4d"], [15.0, 56.9, 4, "60% O 2p, 34% Mo 4d"], [28.2, 84.7, 4, "82% O 2s"], [28.8, 81.9, 2, "82% O 2s"], [49.1, 49.8, 6, "94% Mo 4p", "DFT's"], [75.9, 33.0, 2, "96% Mo 4s", "DFT's"], [523.7, 793.9, 6, "100% O 1s", "DFT's"]], "BEB_cross_section_Å²": {"12 eV": 0.0636, "15 eV": 0.864, "20 eV": 2.85, "30 eV": 5.58, "50 eV": 8.15, "70 eV": 9.06, "100 eV": 9.26, "200 eV": 7.96, "500 eV": 4.99, "1000 eV": 3.11}, "its_peak": {"eV": 92, "Å²": 9.28}, "BEB_rate_coefficient_for_Maxwellian_electrons_m³_per_s": {"kT = 2 eV": 1.2e-16, "kT = 3 eV": 1.3e-15, "kT = 5 eV": 9.6e-15, "kT = 10 eV": 5.6e-14}, "agreement": "Its first level, at 11.54 eV, is within 1% of ωB97M-V's vertical ionisation energy. Its peak is 16% above that on Hartree–Fock's levels, and its rate at kT = 3 eV is 40% above theirs."}, "in_ωB97M-V": {"dipole_moment_D": 4.63, "mean_polarisability_Å³": 6.45}, "atoms_in_ωB97X-D3(BJ)_Å": "Mo 0.000 0.000 0.000; O 0.468 0.522 -1.537; O 1.282 -0.710 0.839; O -1.347 -1.016 -0.067", "notes_on_the_results": {"doubts": ["In the reference determinant of CCSD(T), MoO3⁺ at the neutral's structure is a mixture of spins (⟨S²⟩ is 0.93, against 0.75 for a pure doublet), which makes CCSD(T) and B2GP-PLYP-D3(BJ) less sure."]}, "run_times": ["ωB97X-D3(BJ) relaxations of a neutral species, with its vibrations, and its single points in four functionals and with spin–orbit coupling, and its ions at that structure, its Hartree–Fock orbitals and its dipole in small fields, in PySCF (4 atoms): 307 s on 4 vCPUs (AMD EPYC).", "ωB97X-D3(BJ) single points of a neutral and its cation, with the neutral's Hartree–Fock orbitals and G0W0 levels, in PySCF (4 atoms): 35 s on 4 vCPUs (Intel Xeon)."]}